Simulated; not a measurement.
{"formula": "DyCuPb", "space_group": "P6_3mc", "property": "plasma frequency and Fermi velocity", "method": {"name": "r²SCAN", "program": "Our DFT code and BoltzTraP2 26.3.1", "known_error": "In our tests on 28 metals, its plasma frequencies missed the measured ones by 13% in the median and were mostly too high, most of all in the magnets Fe and FeSn, at 1.7 and 2.6 times the measured."}, "notes": ["BoltzTraP2 interpolated the bands from 308 irreducible k-points. The sums over the Fermi surface are at 300 K, without spin–orbit coupling. The plasma frequency is Drude's, unscreened. All electrons are taken to have one mean free path λ, which isn't calculated. Correlations that make electrons heavier are left out.", "The remaining notes are on the crystal's structure and ground state.", "A real form can lie above another if it is made at high pressure or temperature. DFT can also misrank two forms, as r²SCAN puts rutile above anatase, and hcp Co above bcc.", "Dy is calculated as trivalent, with its 4f electrons held in the core, so their moment and levels are left out. Its PAW file is pslibrary's, regenerated with an added f projector that was set by agreement with VASP.", "The ground state's values with spin–orbit coupling are our DFT code's without it, plus the changes that VASP finds in r²SCAN, since our DFT code can't add it with our PAW files that hold 4f electrons in the core."], "values": {"plasma_frequency_eV": 2.02, "rms_fermi_velocity_1e5_m_per_s": 5.41, "resistivity_times_mean_free_path_1e-16_ohm_m2": 72.9, "lowest_plasma_frequency_eV": 1.36, "highest_plasma_frequency_eV": 2.28, "resistivity_times_mean_free_path_along_best_axis_1e-16_ohm_m2": 59.7, "resistivity_times_mean_free_path_along_worst_axis_1e-16_ohm_m2": 131}, "structure": {"cell": {"a": 4.567, "c": 7.367}, "sites": [["Dy", "2a", 0, 0, 0], ["Cu", "2b", "1/3", "2/3", 0.1693], ["Pb", "2b", "1/3", "2/3", 0.7697]], "relaxed_in": "r²SCAN", "starting_structure": "a calculated one from the Materials Project"}, "ground_state": {"method": "r²SCAN", "program": "our DFT code", "energy_above_hull_meV_per_atom": 27, "magnetic_order_without_4f_moments": "none"}, "notes_on_the_results": {"notes": ["The plasma frequency is 2.28 eV in the ab plane and 1.36 along c, with a root mean square of 2.02. On their own k-mesh, these sums have 0.12 states per eV and atom at the Fermi level.", "The resistivity times λ is 59.7 × 10⁻¹⁶ Ω m² in the ab plane and 131 along c, with a harmonic mean of 72.9.", "The remaining notes are on the crystal's structure and ground state.", "The crystal lies 27 meV per atom above another structure of this formula, one built by analogy with a form of DyAuPb, in space group F-43m."]}, "run_times": {"this_property": ["Our DFT code, r²SCAN single point with band energies, 2 runs (6 atoms, 486 k-points): 20 s (bands at 56 k-points) and 30 s (bands at 135 k-points) on 4 vCPUs (AMD EPYC).", "Our DFT code, r²SCAN single point with band energies, 3 runs (6 atoms, 486 k-points): from 11 s (bands at 308 k-points) to 15 s (bands at 320 k-points) on 16 vCPUs (AMD EPYC), summing to 41 s.", "BoltzTraP2, band interpolation and Boltzmann transport, 3 runs (6 atoms, 4 bands): from 5 s (308 irreducible k-points) to 6 s (135 irreducible k-points) on 4 vCPUs (AMD EPYC), summing to 17 s.", "Together these used 15 vCPU-minutes."]}}